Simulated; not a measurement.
{"material": "Pd₅In₃ on AlGaN₂(0001)", "family": "contacts to nitride semiconductors", "design": {"semiconductor": "AlGaN2", "face": "(0001)", "contact": "Pd5In3"}, "name": "Pd₅In₃ on AlGaN₂(0001)", "semiconductor": "AlGaN2", "semiconductor_face": "(0001)", "contact": "Pd5In3", "contact_structure": "relaxed from COD 1539292", "contact_space_group": "Pbam", "spin": "none, so any magnetic order is left out", "terminating_element": null, "segregated_element": null, "method": "Periodic cells of alternating semiconductor and contact, each with two interfaces and its own orientation of the contact, which takes the strain. The learned potential PET-MAD chose each cell's endings and arrangement. Our DFT code then relaxed all but the semiconductor's middle in r²SCAN (PAW, 480 eV). A barrier joins r²SCAN's Fermi level to the bulk's HSE06 band edges through the electrostatic potential in that middle, with spin–orbit coupling in the valence edge. It is the named face's, and the interface energy is the mean of that face's and the opposite one's. The interface energy is against the bulk semiconductor and the strained contact, whose strain energy is the learned potential's, at the chemical potentials given, which are in the middle of any range that is left free, and against the pure element for any added atoms. That with no reservoir has each cell at the potentials that favour it least, of those that the two crystals allow with the difference between the two mixed elements held as given. A relaxation has settled once its forces are under 0.12 eV/Å and the next step promises under 0.03 eV, or once they are under 0.35 eV/Å and two steps have gained under 0.03 eV.", "check_against_measurements": {"summary": "This method failed its comparison with measurements on such contacts. Against published electron barriers of 13 contacts on GaN and AlN, it was 1.16 eV off (root mean square), though studies of n-type and p-type layers differ by more than that among themselves. Within one study, the difference between two contacts was 1.00 eV off, which is worse than the 0.42 eV of predicting none. AlGaN₂, BN, most compounds and interface energies are unchecked. That comparison came before the search was made to favour stoichiometric faces, and a rerun of most of its cases was still worse than predicting none. The calculated gaps of GaN and AlN are 3.15 and 5.61 eV, against a measured 3.43 (Liu et al., MRS Proceedings) and 6.02 (Physical Review B 82, 075208, 2010). So these values are this method's, and aren't known to be a real contact's.", "properties": {}}, "notes": ["with one cell, the barrier is that of the arrangement found, and another search could give a different one", "across this face the ordered alloy is a stack of pure planes, and each face is tried with only three of its four endings, so which parent compound's layer the contact meets, and a surplus of up to a plane, needn't be a preference", "on this polar face the barrier is rough, as the potential's slope in the semiconductor's middle is followed in a straight line to the face", "every interface is clean and at 0 K; the search lets the outer 3 to 4 Å of each crystal mix, which for a reactive metal can take up most or all of the contact, as that may be only 11 Å thick", "the search is short and can miss the lowest arrangement, and the barriers have no image lowering or band bending", "the k-mesh is shifted to leave out the zone's centre, so states at a band's very edge aren't sampled; a negative barrier means that the Fermi level lies in the band, and its size is rough", "VASP supplied the band edges' small steps from the k-mesh to the true extrema, and the spin–orbit shift", "the two mixed elements' chemical potentials differ as the energies of formation of AlN and GaN do, or as nearly as the contact allows", "in choosing the cells, any more or less N than a stoichiometric face has was priced at whichever end of the semiconductor's range of chemical potentials favours it least", "AlGaN₂ is an ordered crystal, which stands for the alloy with equal parts", "the search could add or remove outer atoms, so the element that meets the contact needn't be the one that usually ends this face"], "electron_barrier_eV": 1.69, "hole_barrier_eV": 2.49, "hse06_band_gap_eV": 4.18, "interface_energy_J_per_m2": 1.77, "interface_energy_with_no_reservoir_J_per_m2": 1.88, "values_are": "means over the cells", "cells_without_a_result": 0, "barrier_standard_error_eV": 0.27, "barrier_standard_error_is": "from the 0.27 eV by which such a contact's cells usually scatter", "chemical_potentials_against_the_elements_eV": {"Al": -2.6, "Ga": -0.65, "N": -0.65, "Pd": -0.47, "In": -0.78}, "cells": [{"contact_face": "(010)", "contact_strains_percent": [-1.2, -3.7], "area_angstrom2": 68.5, "formula": "Al32Ga40In33N72Pd57", "electron_barrier_eV": 1.69, "hole_barrier_eV": 2.49, "interface_energy_J_per_m2": 1.77, "rough_electron_barrier_at_the_opposite_face_eV": 2.93, "k_mesh": [6, 2, 1], "largest_force_eV_per_angstrom": 0.059, "relaxation_settled": true, "thickest_mixed_layer_angstrom": 0.0, "contact_atoms": 90, "contact_atoms_over_3.6_angstrom_from_the_semiconductors": 70, "structure_from_the_learned_potential": {"lattice_angstrom": [[0.0, 5.448, 0.0], [-12.582, 0.0, 0.0], [0.385, 0.479, 44.962]], "species": ["Pd", "Pd", "Pd", "Pd", "Pd", "Pd", "In", "In", "In", "Pd", "Pd", "Pd", "Pd", "Pd", "Pd", "In", "In", "In", "N", "N", "N", "N", "N", "N", "N", "N", "Ga", "Ga", "Ga", "Ga", "Ga", "Ga", "Ga", "Ga", "N", "N", "N", "N", "N", "N", "N", "N", "Al", "Al", "Al", "Al", "Al", "Al", "Al", "Al", "N", "N", "N", "N", "N", "N", "N", "N", "Ga", "Ga", "Ga", "Ga", "Ga", "Ga", "Ga", "Ga", "N", "N", "N", "N", "N", "N", "N", "N", "Al", "Al", "Al", "Al", "Al", "Al", "Al", "Al", "N", "N", "N", "N", "N", "N", "N", "N", "Ga", "Ga", "Ga", "Ga", "Ga", "Ga", "Ga", "Ga", "N", "N", "N", "N", "N", "N", "N", "N", "Al", "Al", "Al", "Al", "Al", "Al", "Al", "Al", "N", "N", "N", "N", "N", "N", "N", "N", "Ga", "Ga", "Ga", "Ga", "Ga", "Ga", "Ga", "Ga", "N", "N", "N", "N", "N", "N", "N", "N", "Al", "Al", "Al", "Al", "Al", "Al", "Al", "Al", "N", "N", "N", "N", "N", "N", "N", "N", "Ga", "Ga", "Ga", "Ga", "Ga", "Ga", "Ga", "Ga", "Pd", "Pd", "Pd", "Pd", "Pd", "Pd", "In", "In", "In", "Pd", "Pd", "Pd", "Pd", "In", "Pd", "In", "Pd", "In", "Pd", "Pd", "Pd", "In", "In", "In", "Pd", "Pd", "Pd", "Pd", "Pd", "Pd", "In", "In", "In", "Pd", "Pd", "Pd", "Pd", "Pd", "Pd", "In", "In", "In", "Pd", "Pd", "Pd", "In", "In", "In", "Pd", "Pd", "Pd", "Pd", "Pd", "Pd", "In", "In", "In", "Pd", "Pd", "Pd", "Pd", "Pd", "Pd", "In", "In", "In", "Pd", "Pd", "Pd", "In", "In", "In"], "cartesian_positions_angstrom": [[-7.852, 3.376, -15.401], [-12.049, 3.388, -15.353], [-3.654, 3.389, -15.347], [-12.061, 0.686, -15.23], [-7.852, 0.654, -15.226], [-3.643, 0.686, -15.227], [-5.786, 1.991, -14.084], [-9.921, 1.99, -14.087], [-1.563, 2.053, -13.921], [-1.559, 4.688, -13.932], [-9.909, 4.694, -13.831], [-5.801, 4.695, -13.823], [-7.859, 2.887, -12.642], [-3.855, 2.851, -12.54], [-11.856, 2.856, -12.551], [-3.621, 0.107, -12.496], [-12.082, 0.114, -12.493], [-7.863, 0.178, -12.243], [-4.689, 2.716, -10.52], [-11.04, 2.716, -10.52], [-6.37, 5.436, -10.518], [-9.36, 5.436, -10.519], [-7.864, 2.714, -10.503], [-1.577, 2.716, -10.54], [-3.181, 0.009, -10.426], [-12.548, 0.01, -10.427], [-9.459, 1.808, -9.917], [-6.269, 1.808, -9.915], [-1.573, 4.503, -9.914], [-4.783, 4.518, -9.872], [-10.946, 4.518, -9.87], [-3.114, 1.848, -9.834], [-0.035, 1.849, -9.838], [-7.864, 4.48, -9.727], [-6.289, 1.815, -7.908], [-9.44, 1.815, -7.909], [-10.993, 4.539, -7.898], [-4.735, 4.538, -7.898], [-1.574, 4.544, -7.912], [-3.145, 1.822, -7.867], [-12.582, 1.821, -7.87], [-7.864, 4.525, -7.816], [-1.572, 2.735, -7.32], [-3.146, 5.446, -7.343], [-0.001, 5.446, -7.344], [-4.722, 2.723, -7.325], [-11.006, 2.723, -7.325], [-9.444, 0.009, -7.31], [-6.283, 0.009, -7.31], [-7.864, 2.698, -7.31], [-9.44, 0.003, -5.416], [-11.006, 2.725, -5.424], [-6.29, 5.451, -5.416], [-7.865, 2.716, -5.415], [-3.147, 5.446, -5.434], [-4.723, 2.726, -5.423], [-0.0, -0.002, -5.435], [-1.574, 2.727, -5.419], [-11.014, 4.54, -4.765], [-12.582, 1.815, -4.77], [-7.865, 4.539, -4.767], [-9.44, 1.817, -4.758], [-4.715, 4.541, -4.765], [-6.289, 1.817, -4.758], [-1.573, 4.543, -4.768], [-3.147, 1.814, -4.77], [-11.009, 4.54, -2.798], [-12.582, 1.816, -2.798], [-7.864, 4.54, -2.798], [-9.436, 1.816, -2.798], [-4.718, 4.54, -2.798], [-6.291, 1.816, -2.798], [-1.573, 4.54, -2.798], [-3.145, 1.816, -2.798], [-9.436, 0.0, -2.226], [-11.009, 2.724, -2.226], [-6.291, 5.448, -2.226], [-7.864, 2.724, -2.226], [-3.145, 5.448, -2.226], [-4.718, 2.724, -2.226], [0.0, 0.0, -2.226], [-1.573, 2.724, -2.226], [-9.436, 0.0, -0.334], [-11.009, 2.724, -0.334], [-6.291, 5.448, -0.334], [-7.864, 2.724, -0.334], [-3.145, 5.448, -0.334], [-4.718, 2.724, -0.334], [0.0, 0.0, -0.334], [-1.573, 2.724, -0.334], [-11.009, 4.54, 0.334], [-12.582, 1.816, 0.334], [-7.864, 4.54, 0.334], [-9.436, 1.816, 0.334], [-4.718, 4.54, 0.334], [-6.291, 1.816, 0.334], [-1.573, 4.54, 0.334], [-3.145, 1.816, 0.334], [-11.009, 4.54, 2.3], [-12.582, 1.816, 2.3], [-7.864, 4.54, 2.3], [-9.436, 1.816, 2.3], [-4.718, 4.54, 2.3], [-6.291, 1.816, 2.3], [-1.573, 4.54, 2.3], [-3.145, 1.816, 2.3], [-9.436, 0.0, 2.872], [-11.009, 2.724, 2.872], [-6.291, 5.448, 2.872], [-7.864, 2.724, 2.872], [-3.145, 5.448, 2.872], [-4.718, 2.724, 2.872], [0.0, 0.0, 2.872], [-1.573, 2.724, 2.872], [-9.439, -0.003, 4.769], [-11.014, 2.725, 4.772], [-6.29, 5.448, 4.768], [-7.863, 2.725, 4.772], [-3.146, 5.451, 4.775], [-4.716, 2.724, 4.771], [-0.003, 0.001, 4.772], [-1.575, 2.723, 4.773], [-11.014, 4.542, 5.426], [-12.586, 1.815, 5.43], [-7.862, 4.545, 5.42], [-9.439, 1.815, 5.412], [-4.718, 4.539, 5.424], [-6.286, 1.815, 5.421], [-1.574, 4.538, 5.426], [-3.146, 1.819, 5.436], [-9.438, 1.812, 7.381], [-6.286, 1.813, 7.393], [-7.858, 4.549, 7.396], [-4.715, 4.536, 7.396], [-11.018, 4.544, 7.404], [-1.574, 4.535, 7.399], [-0.001, 1.812, 7.408], [-3.145, 1.821, 7.419], [-7.864, 2.725, 7.912], [-11.004, 2.723, 7.938], [-9.439, 5.448, 7.943], [-3.144, 5.443, 7.949], [-6.274, 0.001, 7.959], [-0.016, -0.002, 7.97], [-4.727, 2.728, 7.97], [-1.565, 2.728, 7.977], [-7.881, 2.728, 9.803], [-10.974, 2.72, 9.844], [-9.445, 5.44, 9.862], [-6.248, 5.442, 9.878], [-3.144, 5.435, 9.847], [-4.76, 2.72, 9.889], [-1.544, 2.716, 9.896], [-0.05, 5.435, 9.892], [-9.41, 1.801, 10.517], [-7.852, 4.539, 10.489], [-3.154, 1.819, 10.5], [-11.024, 4.537, 10.526], [-12.538, 1.811, 10.562], [-6.347, 1.81, 10.557], [-4.692, 4.525, 10.619], [-1.612, 4.517, 10.634], [-3.261, 0.359, 12.568], [-11.628, 0.406, 12.621], [-7.505, 0.417, 12.608], [-7.493, 3.145, 12.636], [-11.636, 3.162, 12.666], [-3.267, 3.188, 12.648], [-1.184, 1.788, 13.614], [-5.351, 1.783, 13.609], [-9.569, 1.779, 13.726], [-5.39, 4.57, 14.002], [-1.156, 4.571, 14.022], [-9.558, 4.564, 14.076], [-3.272, 0.84, 15.346], [-7.451, 3.545, 15.387], [-11.676, 0.829, 15.41], [-11.668, 3.548, 15.407], [-7.444, 0.826, 15.409], [-3.275, 3.565, 15.385], [-1.188, 2.47, 16.642], [-5.359, 2.467, 16.64], [-9.556, 2.464, 16.645], [-1.184, 5.266, 16.981], [-5.36, 5.263, 16.979], [-9.559, 5.26, 16.987], [-3.272, 3.892, 18.182], [-7.461, 3.892, 18.176], [-11.661, 3.895, 18.182], [-3.273, 1.165, 18.262], [-7.463, 1.165, 18.285], [-11.66, 1.167, 18.281], [-1.178, 2.537, 19.447], [-5.367, 2.537, 19.447], [-9.562, 2.538, 19.449], [-1.176, 5.189, 19.794], [-5.369, 5.189, 19.795], [-9.562, 5.189, 19.799], [-3.273, 3.545, 21.082], [-7.464, 3.542, 21.078], [-11.66, 3.543, 21.08], [-3.273, 0.822, 21.075], [-7.465, 0.82, 21.085], [-11.661, 0.821, 21.081], [-1.178, 1.897, 22.366], [-5.368, 1.897, 22.366], [-9.564, 1.897, 22.366], [-1.176, 4.549, 22.697], [-5.368, 4.549, 22.703], [-9.564, 4.548, 22.703], [-3.273, 0.47, 23.884], [-7.467, 0.469, 23.891], [-11.663, 0.47, 23.885], [-3.272, 3.194, 23.987], [-7.466, 3.193, 23.979], [-11.663, 3.193, 23.985], [-1.177, 1.82, 25.169], [-5.371, 1.817, 25.164], [-9.563, 1.817, 25.163], [-1.177, 4.617, 25.493], [-5.364, 4.615, 25.503], [-9.569, 4.614, 25.502], [-3.274, 0.81, 26.802], [-7.465, 0.795, 26.814], [-11.658, 0.81, 26.802], [-3.267, 3.528, 26.791], [-7.466, 3.524, 26.77], [-11.668, 3.528, 26.788], [-1.176, 2.468, 28.122], [-5.366, 2.45, 28.065], [-9.568, 2.45, 28.063], [-1.176, 5.26, 28.344], [-5.358, 5.247, 28.409], [-9.575, 5.248, 28.404]]}, "structure_relaxed_in_r2scan": {"lattice_angstrom": [[0.0, 5.448, 0.0], [-12.582, 0.0, 0.0], [0.384, 0.554, 44.931]], "species": ["Pd", "Pd", "Pd", "Pd", "Pd", "Pd", "In", "In", "In", "Pd", "Pd", "Pd", "Pd", "Pd", "Pd", "In", "In", "In", "N", "N", "N", "N", "N", "N", "N", "N", "Ga", "Ga", "Ga", "Ga", "Ga", "Ga", "Ga", "Ga", "N", "N", "N", "N", "N", "N", "N", "N", "Al", "Al", "Al", "Al", "Al", "Al", "Al", "Al", "N", "N", "N", "N", "N", "N", "N", "N", "Ga", "Ga", "Ga", "Ga", "Ga", "Ga", "Ga", "Ga", "N", "N", "N", "N", "N", "N", "N", "N", "Al", "Al", "Al", "Al", "Al", "Al", "Al", "Al", "N", "N", "N", "N", "N", "N", "N", "N", "Ga", "Ga", "Ga", "Ga", "Ga", "Ga", "Ga", "Ga", "N", "N", "N", "N", "N", "N", "N", "N", "Al", "Al", "Al", "Al", "Al", "Al", "Al", "Al", "N", "N", "N", "N", "N", "N", "N", "N", "Ga", "Ga", "Ga", "Ga", "Ga", "Ga", "Ga", "Ga", "N", "N", "N", "N", "N", "N", "N", "N", "Al", "Al", "Al", "Al", "Al", "Al", "Al", "Al", "N", "N", "N", "N", "N", "N", "N", "N", "Ga", "Ga", "Ga", "Ga", "Ga", "Ga", "Ga", "Ga", "Pd", "Pd", "Pd", "Pd", "Pd", "Pd", "In", "In", "In", "Pd", "Pd", "Pd", "Pd", "In", "Pd", "In", "Pd", "In", "Pd", "Pd", "Pd", "In", "In", "In", "Pd", "Pd", "Pd", "Pd", "Pd", "Pd", "In", "In", "In", "Pd", "Pd", "Pd", "Pd", "Pd", "Pd", "In", "In", "In", "Pd", "Pd", "Pd", "In", "In", "In", "Pd", "Pd", "Pd", "Pd", "Pd", "Pd", "In", "In", "In", "Pd", "Pd", "Pd", "Pd", "Pd", "Pd", "In", "In", "In", "Pd", "Pd", "Pd", "In", "In", "In"], "cartesian_positions_angstrom": [[-7.851, 3.327, -15.417], [-12.05, 3.334, -15.384], [-3.655, 3.335, -15.378], [-12.053, 0.63, -15.225], [-7.85, 0.622, -15.202], [-3.652, 0.631, -15.225], [-5.767, 1.978, -14.06], [-9.935, 1.977, -14.071], [-1.561, 1.997, -13.974], [-1.56, 4.627, -13.889], [-9.906, 4.666, -13.807], [-5.8, 4.666, -13.805], [-7.856, 2.879, -12.632], [-3.792, 2.86, -12.531], [-11.906, 2.862, -12.542], [-3.626, 0.123, -12.493], [-12.077, 0.125, -12.49], [-7.857, 0.171, -12.236], [-4.686, 2.731, -10.523], [-11.041, 2.731, -10.524], [-6.372, 5.448, -10.51], [-9.356, 5.448, -10.513], [-7.863, 2.723, -10.491], [-1.576, 2.736, -10.524], [-3.184, 0.023, -10.428], [-12.542, 0.022, -10.43], [-9.46, 1.82, -9.91], [-6.267, 1.821, -9.908], [-1.572, 4.525, -9.913], [-4.785, 4.526, -9.87], [-10.942, 4.526, -9.869], [-3.119, 1.86, -9.832], [-0.029, 1.861, -9.838], [-7.864, 4.482, -9.723], [-6.287, 1.819, -7.903], [-9.44, 1.819, -7.904], [-10.992, 4.543, -7.895], [-4.735, 4.543, -7.895], [-1.573, 4.55, -7.911], [-3.145, 1.826, -7.865], [-12.583, 1.826, -7.868], [-7.864, 4.53, -7.811], [-1.573, 2.738, -7.318], [-3.146, 5.451, -7.337], [-0.0, 5.452, -7.338], [-4.723, 2.728, -7.32], [-11.005, 2.728, -7.321], [-9.444, 0.013, -7.305], [-6.284, 0.012, -7.305], [-7.864, 2.702, -7.305], [-9.439, 0.005, -5.412], [-11.007, 2.728, -5.421], [-6.288, 5.453, -5.412], [-7.864, 2.717, -5.412], [-3.146, 5.448, -5.43], [-4.721, 2.728, -5.42], [0.001, 0.0, -5.431], [-1.573, 2.73, -5.419], [-11.013, 4.542, -4.763], [-12.582, 1.817, -4.77], [-7.864, 4.54, -4.766], [-9.44, 1.818, -4.756], [-4.714, 4.542, -4.763], [-6.288, 1.818, -4.756], [-1.573, 4.544, -4.766], [-3.145, 1.817, -4.77], [-11.009, 4.54, -2.798], [-12.582, 1.816, -2.798], [-7.864, 4.54, -2.798], [-9.436, 1.816, -2.798], [-4.718, 4.54, -2.798], [-6.291, 1.816, -2.798], [-1.573, 4.54, -2.798], [-3.145, 1.816, -2.798], [-9.436, 0.0, -2.226], [-11.009, 2.724, -2.226], [-6.291, 5.448, -2.226], [-7.864, 2.724, -2.226], [-3.145, 5.448, -2.226], [-4.718, 2.724, -2.226], [0.0, 0.0, -2.226], [-1.573, 2.724, -2.226], [-9.436, 0.0, -0.334], [-11.009, 2.724, -0.334], [-6.291, 5.448, -0.334], [-7.864, 2.724, -0.334], [-3.145, 5.448, -0.334], [-4.718, 2.724, -0.334], [0.0, 0.0, -0.334], [-1.573, 2.724, -0.334], [-11.009, 4.54, 0.334], [-12.582, 1.816, 0.334], [-7.864, 4.54, 0.334], [-9.436, 1.816, 0.334], [-4.718, 4.54, 0.334], [-6.291, 1.816, 0.334], [-1.573, 4.54, 0.334], [-3.145, 1.816, 0.334], [-11.009, 4.54, 2.3], [-12.582, 1.816, 2.3], [-7.864, 4.54, 2.3], [-9.436, 1.816, 2.3], [-4.718, 4.54, 2.3], [-6.291, 1.816, 2.3], [-1.573, 4.54, 2.3], [-3.145, 1.816, 2.3], [-9.436, 0.0, 2.872], [-11.009, 2.724, 2.872], [-6.291, 5.448, 2.872], [-7.864, 2.724, 2.872], [-3.145, 5.448, 2.872], [-4.718, 2.724, 2.872], [0.0, 0.0, 2.872], [-1.573, 2.724, 2.872], [-9.439, -0.004, 4.77], [-11.014, 2.724, 4.772], [-6.288, 5.446, 4.769], [-7.862, 2.724, 4.773], [-3.146, 5.449, 4.776], [-4.715, 2.722, 4.771], [-0.003, -0.001, 4.772], [-1.575, 2.721, 4.773], [-11.015, 4.541, 5.426], [-12.587, 1.813, 5.43], [-7.861, 4.544, 5.421], [-9.439, 1.814, 5.413], [-4.716, 4.536, 5.427], [-6.286, 1.813, 5.422], [-1.575, 4.535, 5.428], [-3.146, 1.816, 5.439], [-9.44, 1.811, 7.378], [-6.29, 1.81, 7.39], [-7.86, 4.547, 7.392], [-4.716, 4.531, 7.395], [-11.018, 4.541, 7.4], [-1.576, 4.53, 7.396], [-0.002, 1.81, 7.403], [-3.147, 1.815, 7.417], [-7.866, 2.723, 7.919], [-11.007, 2.72, 7.945], [-9.441, 5.447, 7.948], [-3.146, 5.437, 7.961], [-6.276, -0.002, 7.967], [-0.019, -0.006, 7.975], [-4.729, 2.721, 7.982], [-1.567, 2.721, 7.988], [-7.886, 2.721, 9.806], [-10.971, 2.712, 9.844], [-9.446, 5.436, 9.862], [-6.249, 5.43, 9.876], [-3.143, 5.419, 9.855], [-4.767, 2.705, 9.891], [-1.542, 2.703, 9.897], [-0.051, 5.423, 9.885], [-9.412, 1.796, 10.533], [-7.853, 4.533, 10.499], [-3.156, 1.806, 10.522], [-11.026, 4.531, 10.533], [-12.535, 1.798, 10.583], [-6.355, 1.798, 10.582], [-4.695, 4.51, 10.638], [-1.607, 4.502, 10.658], [-3.266, 0.357, 12.601], [-11.608, 0.397, 12.643], [-7.517, 0.418, 12.625], [-7.508, 3.149, 12.654], [-11.622, 3.156, 12.675], [-3.262, 3.196, 12.659], [-1.182, 1.783, 13.574], [-5.35, 1.786, 13.569], [-9.568, 1.781, 13.715], [-5.41, 4.562, 13.997], [-1.139, 4.557, 14.008], [-9.556, 4.564, 14.104], [-3.276, 0.862, 15.371], [-7.448, 3.537, 15.393], [-11.674, 0.834, 15.442], [-11.671, 3.545, 15.407], [-7.448, 0.826, 15.442], [-3.277, 3.583, 15.368], [-1.194, 2.485, 16.64], [-5.354, 2.481, 16.643], [-9.557, 2.471, 16.643], [-1.19, 5.284, 16.952], [-5.355, 5.282, 16.957], [-9.561, 5.273, 16.982], [-3.272, 3.899, 18.17], [-7.458, 3.899, 18.167], [-11.667, 3.898, 18.173], [-3.272, 1.165, 18.296], [-7.46, 1.164, 18.327], [-11.666, 1.163, 18.32], [-1.18, 2.548, 19.441], [-5.364, 2.549, 19.44], [-9.564, 2.55, 19.437], [-1.18, 5.194, 19.782], [-5.366, 5.194, 19.787], [-9.563, 5.194, 19.801], [-3.273, 3.545, 21.086], [-7.463, 3.541, 21.076], [-11.663, 3.541, 21.082], [-3.272, 0.819, 21.079], [-7.462, 0.818, 21.087], [-11.666, 0.817, 21.082], [-1.179, 1.899, 22.355], [-5.365, 1.898, 22.352], [-9.566, 1.893, 22.344], [-1.176, 4.548, 22.687], [-5.368, 4.548, 22.693], [-9.566, 4.544, 22.694], [-3.272, 0.484, 23.876], [-7.467, 0.481, 23.876], [-11.663, 0.485, 23.875], [-3.273, 3.206, 23.99], [-7.466, 3.203, 23.973], [-11.662, 3.207, 23.986], [-1.177, 1.818, 25.162], [-5.372, 1.813, 25.157], [-9.562, 1.813, 25.15], [-1.177, 4.616, 25.485], [-5.368, 4.61, 25.492], [-9.566, 4.61, 25.492], [-3.279, 0.817, 26.798], [-7.468, 0.802, 26.8], [-11.655, 0.814, 26.798], [-3.272, 3.54, 26.774], [-7.467, 3.527, 26.753], [-11.664, 3.537, 26.77], [-1.177, 2.48, 28.076], [-5.367, 2.469, 28.05], [-9.568, 2.468, 28.044], [-1.177, 5.275, 28.344], [-5.372, 5.27, 28.399], [-9.562, 5.269, 28.398]]}}], "notes_on_the_results": {"notes": ["the search could add or remove atoms at the chemical potentials given, as if from a reservoir, and the interface energy includes what that gained; had the two crystals been their only source, with pure elements left over or the alloy's proportions shifted, the same cells would give 1.88 J/m², or less if those elements reacted in turn"]}, "run_times": ["structure search with the learned potential PET-MAD (234 atoms): 1,227 s on 16 vCPUs (AMD EPYC).", "r²SCAN relaxation in our DFT code (234 atoms): 977 s on 16 vCPUs (AMD EPYC).", "r²SCAN single point in our DFT code (234 atoms): 557 s on 60 vCPUs (Intel Xeon)."]}